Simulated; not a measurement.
{"formula": "SrCuInS3", "space_group": "P2_1/m", "property": "point defect", "of": {"defect": "La on Sr's site"}, "method": {"name": "DD-RSH-CAM supercell at one k-point, with the atoms held where r²SCAN left them after a search in PBEsol, and corrected for its size", "program": "VASP 6.6.1, with our DFT code for the band gap and the permittivities, and pydefect 0.10.1 for the correction", "known_error": "Seventeen donors' levels were 0.19 eV from measured ones on average, but the six deeper than 0.1 eV were 0.4 off and the worst 1.7."}, "notes": ["Charges from +1 to −1 were calculated, in a supercell of 48 atoms whose images lie 10.2 Å apart. There, at one mean-value k-point, away from Γ, VASP relaxed eleven defect structures with PBEsol, and then, with r²SCAN, the best at each charge that the defect held. A relaxation stops, often at its first step in the second functional, once it is predicted to gain under 4 meV more in the first or 8 meV in the second, and that gain is counted. One that runs out of steps may have up to 50 meV left. The size correction (after Kumagai and Oba) uses a static permittivity of 12 to 21 by axis.", "This La has its usual valence at a charge of +1, so at −1 the last electrons may be trapped on the host's atoms beside it. Only the nearest neighbours are listed, so longer bonds may be left out.", "The remaining notes are on the crystal's structure and ground state.", "r²SCAN puts Cu's and Ag's filled d levels too high, so such a compound's gap is typically 0.6 to 1.1 eV too narrow, and can close."], "caution": "Some of these results are doubtful; see the notes after them.", "values": {"host_band_gap_eV": 2.33, "stable_charges": [1, -1], "further_charges_may_be_stable": true, "transition_levels": [{"charges": "+1/-1", "above_valence_band_eV": 2.14, "below_conduction_band_eV": 0.18}]}, "structure": {"cell": {"a": 8.117, "b": 3.914, "c": 8.478, "beta": 104.28}, "sites": [["Sr", "2e", 0.1881, 0.25, 0.2435], ["Cu", "2e", 0.0696, 0.25, 0.5795], ["In", "2e", 0.667, 0.25, 0.1561], ["S", "2e", 0.1117, 0.25, 0.8631], ["S", "2e", 0.56, 0.25, 0.8422], ["S", "2e", 0.7754, 0.25, 0.4702]], "relaxed_in": "r²SCAN", "starting_structure": "a calculated one from the Open Quantum Materials Database"}, "ground_state": {"method": "r²SCAN", "program": "our DFT code", "energy_above_hull_meV_per_atom": 48, "magnetic_order": "none"}, "notes_on_the_results": {"notes": ["VASP then ran DD-RSH-CAM on three of the defect's structures and on the perfect cell, with the atoms held. Those are the states that were stable in r²SCAN or might become so, with any other spin that lay lowest in PBEsol but that neither of the two could hold, and the hybrid hasn't tested any other charge. The valence-band top is the perfect cell's highest level, moved by r²SCAN's step from its k-point to the true top, and the gap of 2.3 eV is DD-RSH-CAM's by our DFT code. DD-RSH-CAM's share of exact exchange falls from 100% at short range to 16% at long range, which is the inverse of the crystal's electronic permittivity, and is half way between at 0.4 Å. In our tests DD-RSH-CAM gives Cu₂O its measured gap, but makes those of CuCl, CuBr and CuI 0.5 to 0.8 eV too wide.", "As the Fermi level rises through the gap, the defect's charge goes from +1 to −1. (+1/−1) lies 2.14 eV above the valence-band top and 0.18 eV below the conduction-band bottom. It takes more than one electron at once (negative U), and there the charge 0 lies 0.11 eV higher.", "Counting from the valence-band top, the study from r²SCAN's energies, in HSE06's gap of 1.7 eV, has (+1/0) at 1.38 eV. That puts (+1/0) 0.28 eV below HSE06's conduction-band bottom. That study's energy at a charge of 0 isn't plain r²SCAN's, whose self-interaction tends to spread a carrier. The trapped electron's energy is taken from its orbital, as calculated in the same structure without that carrier. Not all of that study's levels are settled.", "At a charge of +1, it has 7 S at 2.96 to 3.10 Å and 3 Cu at 3.16 to 3.39 Å, where Sr had 7 S at 3.05 to 3.13 Å and 3 Cu at 3.22 to 3.46 Å. At a charge of −1, it has 7 S at 2.82 to 3.15 Å and 3 Cu at 3.16 to 3.50 Å, where Sr had 7 S at 3.05 to 3.13 Å and 3 Cu at 3.22 to 3.46 Å.", "Where La has a partly filled d or f shell, its levels are less sure, since its structures and spins come from semilocal functionals, and a hybrid too can misplace such a shell. At a charge of −1 the extra electrons spread widely from each of the search's usual starting structures that settled in PBEsol, whose conduction band lies too low. So four distorted starting structures were relaxed again at a k-point where that band lies 0.13 eV higher. The lowest structure that kept those electrons localised was relaxed in r²SCAN at the usual k-point, and kept them there too.", "No starting structure put a second electron into the first one's distortion, so a state with two may lie lower than any here, which would deepen its level or add one."]}, "run_times": {"this_property": ["Our DFT code, r²SCAN DFPT permittivity and Born charges with their ground state (12 atoms, 80 k-points, further k-points of its own for the field's response): 97 s on 16 vCPUs (Intel Xeon).", "Our DFT code, RPA@r²SCAN dielectric matrix at one q-point with its ground state (12 atoms, 2 k-points, 1,089 empty bands, 150 eV screening cutoff): 13 s on 16 vCPUs (AMD EPYC).", "Our DFT code, DD-RSH-CAM single point (12 atoms, 70 k-points): 91 s on 16 vCPUs (AMD EPYC).", "Our DFT code, DD-RSH-CAM's screened stand-in single point with band energies (12 atoms, 70 k-points, bands at 1 k-point): 80 s on 16 vCPUs (AMD EPYC).", "Our DFT code, r²SCAN single point (12 atoms, 36 k-points): 11 s on 4 vCPUs (Intel Xeon).", "Our DFT code, HSE06 single point with band energies (12 atoms, 70 k-points, bands at 1 k-point): 97 s on 16 vCPUs (AMD EPYC).", "Our DFT code, r²SCAN single point with band energies (12 atoms, 72 k-points, bands at 4 k-points): 20 s on 4 vCPUs (Intel Xeon).", "Our DFT code, r²SCAN DFPT Γ-point phonons, permittivity and Born charges with their ground state (12 atoms, 80 k-points, further k-points of its own for the field's response): 91 s on 16 vCPUs (Intel Xeon).", "pydefect, finite-size charge corrections, 21 runs: 2 to 5 s each on 4 vCPUs (Intel Xeon), summing to 51 s.", "Its runs, timed or not, include those on the perfect crystal, and the semilocal search for the defect's structures."]}}